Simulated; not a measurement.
{"formula": "Fr2UCl6", "space_group": "P-3m1", "property": "magnetic ground state among collinear orders", "method": {"name": "r²SCAN+U (U = 1 eV on uranium)", "program": "dft", "known_error": "On oxides and halides of Ce and uranium we have tested it on only two measured magnets, which are too few to give its error."}, "notes": ["The moments are spins alone, and a site's is that within a sphere whose radius is about 0.4 of its atom's shortest bond.", "The values with spin–orbit coupling rest on a further run, with no atom moved and the spins started along c. All the others leave it out. A small change in an actinide's spin doesn't show that the coupling matters little.", "Nearly all the compounds of Fr from which the hull is built are copies of like elements' compounds, so a missing competing phase is likelier than usual.", "The moments on uranium are the spins alone, without the orbital moment, which opposes the spin and is usually as large or larger. The real moments on uranium, and their order, may be quite different, or they may vanish.", "In our tests on UO₂, CeO₂ and CeF₃, the gap in r²SCAN+U was about 1 to 3 eV too narrow (against the measured gaps in Chen and Kaltsoyannis, J. Phys. Chem. C 126, 11426, 2022; Lukens et al., Chemical Science, 2023; and Itoh et al., Journal of Luminescence, 2009).", "With spin–orbit coupling a gap in r²SCAN+U is usually too narrow, so it needn't be nearer the real one than the gap without."], "caution": "Some of these results are doubtful; see the notes after them.", "values": {"magnetic_order": "ferromagnetic", "kind_of_order_is_decided_in_this_method": false, "net_moment_μB_per_formula_unit": 2.0, "magnetisation_T": 0.075, "site_moments_μB": {"U": 1.88}, "with_spin_orbit": {"sizes_of_spin_moments_μB": {"U": 1.77}, "net_spin_moment_μB_per_formula_unit": 1.9}, "without_it_on_the_same_k_points": {"sizes_of_spin_moments_μB": {"U": 1.88}, "net_spin_moment_μB_per_formula_unit": 2.0}, "list_of_orders": [{"order": "spins opposed in none of the U–U pairs at 6.20 Å and 2/3 at 7.62 Å", "energy_meV_per_magnetic_atom": -0.1}, {"order": "spins opposed in all of the U–U pairs at 6.20 Å and 2/3 at 7.62 Å", "energy_meV_per_magnetic_atom": -0.1}, {"order": "spins opposed in all of the U–U pairs at 6.20 Å and none at 7.62 Å", "energy_meV_per_magnetic_atom": 0.0}, {"order": "parallel spins", "energy_meV_per_magnetic_atom": 0}]}, "structure": {"cell": {"a": 7.623, "c": 6.2}, "sites": [["Fr", "2d", "1/3", "2/3", 0.269], ["U", "1a", 0, 0, 0], ["Cl", "6i", 0.1654, 0.8346, 0.7618]], "relaxed_in": "r²SCAN+U (U = 1 eV on uranium)", "starting_structure": "a guess, made by putting other elements into another crystal's structure, with its cell estimated from like compounds, by learned potentials and a fit to DFT's volumes"}, "ground_state": {"method": "r²SCAN+U", "program": "dft", "energy_above_hull_meV_per_atom": 0}, "notes_on_the_results": {"notes": ["By their coarse meshes of k-points, the list's energies can be several meV off.", "The lowest orders that were compared lie within 1 meV per magnetic atom of each other, so in this method the crystal would order only below about 10 K, if at all, unless other pairs of spins couple more strongly.", "The magnetic order is undecided, since the lowest states are too close to rank with confidence. One of them has opposed spins and no net moment, and the values are for another.", "This is the lowest state found from five collinear starts. The list's distances and energies, per U, are from rougher runs with fewer k-points, on the structure relaxed from parallel spins. With the full k-points, and relaxed only where that promised a gain, the best other state lies within 0.1 meV per U of it. The gap depends on the order: in r²SCAN+U and on the same k-points, another state, with opposed spins and no net moment, has a gap that is 0.05 eV wider. The list leaves out the state without moments, which lies at +1148.", "The electrons with a U may settle in several states, and this is the lowest that a search found in this cell."]}}